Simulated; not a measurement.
{"formula": "Sc3Mg2Cu2", "space_group": "Cmmm", "property": "relaxed structure and formation energy", "method": {"name": "r²SCAN", "program": "dft", "known_error": "On alloys and other crystals with few anions or none in our tests, it missed measured formation enthalpies by 0.05 eV per atom and volumes by 1.5% on average. Its competing phases and elements may have used any of our builds. Put on one zero, their energies agreed within 0.13 meV per atom in nine of ten, but about one magnetic run in fifty ended in another state."}, "notes": ["A learned potential took the relaxation's first steps, and DFT finished it. No distortion of lower symmetry was looked for, except any that an order of spins or orbitals brings, so the crystal may be unstable against one.", "The hull is built from a list of measured and predicted phases of these elements, in the same method. Most of those were relaxed by a learned potential and then loosely by DFT, which in a few left the potential's cell as it was.", "In our tests the cohesive energies of 22 transition metals missed by 0.4 eV per atom on average, and a compound carries its elements' errors in proportion.", "The states at the Fermi level are averaged over about 0.1 eV.", "A label such as Sc1 counts that element's sites, in the structure's order.", "The formation energy is relative to hcp Sc (ferromagnetic in r²SCAN, unlike the real metal; the moments lower that metal by about 40 meV per Sc atom), hcp Mg and fcc Cu.", "Our list of phases has no other structure of this formula, so none was compared."], "caution": "Some of these results are doubtful; see the notes after them.", "structure": {"cell": {"a": 4.22, "b": 20.111, "c": 3.293}, "sites": [["Sc", "2a", 0, 0, 0], ["Sc", "4i", 0, 0.1759, 0], ["Mg", "4j", 0, 0.4167, 0.5], ["Cu", "4j", 0, 0.2829, 0.5]], "relaxed_in": "r²SCAN", "before_relaxation": {"source": "a calculated one from the Alexandria database", "space_group": "Cmmm", "cell": {"a": 4.276, "b": 20.073, "c": 3.277}, "sites": [["Sc", "2a", 0, 0, 0], ["Sc", "4i", 0, 0.1743, 0], ["Mg", "4j", 0, 0.418, 0.5], ["Cu", "4j", 0, 0.2838, 0.5]]}}, "values": {"formation_energy_eV_per_atom": -0.136, "energy_above_hull_meV_per_atom": 38, "cohesive_energy_eV_per_atom": 3.46, "band_gap_eV": 0.0, "states_at_fermi_level_per_eV_per_atom": 0.89, "unenhanced_sommerfeld_coefficient_mJ_per_K2_per_mol_of_atoms": 2.1, "density_g_per_cm3": 3.69, "volume_Å3_per_atom": 19.97, "magnetic_order": "ferromagnetic", "kind_of_order_is_decided_in_this_method": false, "net_moment_μB_per_formula_unit": 0.5, "dimensions_of_bonding": 3, "is_polar": false, "nearest_neighbours_Å": {"Cu–Cu": 2.49, "Mg–Cu": 2.69, "Sc–Cu": 2.71, "Sc–Mg": 3.16}, "neighbours": {"Sc1": "8 Mg at 3.16 Å and 4 Sc (2 at 3.29 and 2 at 3.54 Å) [cuboctahedron]", "Sc2": "6 Cu (2 at 2.71 and 4 at 2.80 Å), 4 Mg at 3.26 Å and 3 Sc (2 at 3.29 and 1 at 3.54 Å)", "Mg": "1 Cu at 2.69 Å, 8 Sc (4 at 3.16 and 4 at 3.26 Å) and 3 Mg (2 at 3.29 and 1 at 3.35 Å) [cuboctahedron]", "Cu": "2 Cu at 2.49 Å, 1 Mg at 2.69 Å and 6 Sc (2 at 2.71 and 4 at 2.80 Å)"}, "lowest_mixture_of_other_formulas": [{"formula": "Sc2Mg2Cu", "space_group": "I4/mmm", "share_of_atoms": 0.536, "formation_energy_eV_per_atom": -0.134, "structure_is_from": "Alexandria"}, {"formula": "Sc2MgCu2", "space_group": "P4/mbm", "share_of_atoms": 0.357, "formation_energy_eV_per_atom": -0.224, "structure_is_by_analogy": true}, {"formula": "Sc2Cu", "space_group": "Pnma", "share_of_atoms": 0.107, "formation_energy_eV_per_atom": -0.205, "structure_is_by_analogy": true}], "energy_above_that_mixture_meV_per_atom": 38}, "notes_on_the_results": {"notes": ["The magnetic order is undecided, since the lowest states are too close to rank with confidence. DFT often gives a metal weak moments that the real one lacks, so this one's may not be real."]}, "run_times": {"relaxation_and_ground_state": ["The learned potential PET-MAD, first guess at the structure, which DFT may not use (7 atoms): 12 s on 4 vCPUs (AMD EPYC).", "r²SCAN single point, 5 runs (7 atoms): from 10 s (320 k-points, light settings) to 18 s (400 k-points, spin-polarised, light settings) on 4 vCPUs (AMD EPYC), summing to 70 s.", "r²SCAN single point, 5 runs (spin-polarised): from 15 s (14 atoms, 160 k-points, light settings) to 41 s (28 atoms, 80 k-points, light settings) on 16 vCPUs (AMD EPYC), summing to 1.9 min.", "r²SCAN relaxation (7 atoms, 288 k-points, spin-polarised, 6 steps): 17 s on 16 vCPUs (AMD EPYC).", "r²SCAN single point, 3 runs (14 atoms, spin-polarised, light settings): from 34 s (200 k-points) to 54 s (160 k-points) on 16 vCPUs (AMD EPYC), summing to 2.3 min.", "r²SCAN single point with band energies (7 atoms, 640 k-points, bands at 276 k-points, spin-polarised): 21 s on 16 vCPUs (AMD EPYC).", "Together these used 82 vCPU-minutes."]}}